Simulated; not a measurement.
{"formula": "Sc3MnPd12", "space_group": "P4/mmm", "property": "magnetic ground state among collinear orders", "method": {"name": "r²SCAN", "program": "dft", "known_error": "On metals of V to Ni other than oxides and halides in our tests, it told rightly whether a magnet has a net moment or is an antiferromagnet in 82 of 96, made strong magnets' net moments 14% too large on average, and gave moments to 13 of 22 that have no magnetic order. Its competing phases and elements may have used any of our builds. Put on one zero, their energies agreed within 0.13 meV per atom in nine of ten, but about one magnetic run in fifty ended in another state."}, "notes": ["The moments are spins alone, and a site's is that within a sphere whose radius is about 0.4 of its atom's shortest bond.", "A label such as Pd2 counts that element's sites, in the structure's order.", "Moments that are too large can reverse the polarisation's sign, as they do in iron.", "In our tests r²SCAN made most magnetic metals' net moments too large, a few by over half. A weak moment can be several times too large, and even a large one may not be real."], "caution": "Some of these results are doubtful; see the notes after them.", "values": {"magnetic_order": "ferromagnetic", "kind_of_order_is_decided_in_this_method": false, "net_moment_μB_per_formula_unit": 4.56, "magnetisation_T": 0.21, "site_moments_μB": {"Mn": 4.2, "Pd2": 0.11, "Pd5": 0.08}, "spin_polarisation_at_fermi_level_percent": -1, "list_of_orders": [{"order": "spins opposed in none of the Mn–Mn pairs at 3.96 Å and all at 15.82 Å", "energy_meV_per_magnetic_atom": -0.7}, {"order": "parallel spins", "energy_meV_per_magnetic_atom": 0}, {"order": "spins opposed in 1/4 of the Mn–Mn pairs at 3.96 Å and none at 15.82 Å", "energy_meV_per_magnetic_atom": 13.8}, {"order": "spins opposed in half of the Mn–Mn pairs at 3.96 Å and none at 15.82 Å", "energy_meV_per_magnetic_atom": 24}, {"order": "spins opposed in all of the Mn–Mn pairs at 3.96 Å and none at 15.82 Å", "energy_meV_per_magnetic_atom": 60}]}, "structure": {"cell": {"a": 3.958, "c": 15.817}, "sites": [["Sc", "1a", 0, 0, 0], ["Sc", "2g", 0, 0, 0.2525], ["Mn", "1b", 0, 0, 0.5], ["Pd", "1c", 0.5, 0.5, 0], ["Pd", "1d", 0.5, 0.5, 0.5], ["Pd", "2h", 0.5, 0.5, 0.252], ["Pd", "4i", 0, 0.5, 0.1261], ["Pd", "4i", 0, 0.5, 0.3781]], "relaxed_in": "r²SCAN", "starting_structure": "a calculated one from the Alexandria database"}, "ground_state": {"method": "r²SCAN", "program": "dft", "energy_above_hull_meV_per_atom": 6}, "notes_on_the_results": {"notes": ["By their coarse meshes of k-points, the list's energies can be several meV off.", "The polarisation is averaged over about 0.1 eV, and is negative since it favours the minority spin.", "The magnetic order is undecided, since the lowest states are too close to rank with confidence. One of them has opposed spins and no net moment, and the values are for another.", "This is the lowest state found from seven collinear starts. The list's distances and energies, per Mn, are from rougher runs with fewer k-points, on the structure relaxed from parallel spins. With the full k-points, and relaxed only where that promised a gain, the best other state lies 1.1 meV per Mn higher. The list leaves out further states, from +27 up."]}}